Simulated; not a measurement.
{"formula": "BaCaSn2O6", "space_group": "Pmn2_1", "property": "refractive index and optical absorption", "method": {"name": "r²SCAN by independent particles, moved to HSE06's gap, without excitons, local fields, phonons or spin–orbit coupling", "program": "dft", "known_error": "In our tests on 54 crystals with direct gaps over 1.2 eV, it missed the refractive index measured below the gap by 3% on average, while Abbe numbers were about a quarter too high, and absorption near the edge was often only half the measured."}, "notes": ["The onsets share the error of HSE06's gap. In our tests on 31 oxides and halides of Zn, Cd, Ga, In, Ge, Sn or Sb, HSE06's gap was nearly always narrower than the measured one, by 0.55 eV on average.", "The remaining notes are on the crystal's structure and ground state.", "The gap of an oxide of Zn, Cd, In or tetravalent Sn in r²SCAN is often half the real one."], "values": {"refractive_index_at_long_wavelengths": 1.97, "electronic_permittivity": 3.88, "refractive_index_at_589_nm": 2.02, "refractive_index_at_589_nm_by_polarisation": {"along a": 2.01, "along b": 2.02, "along c": 2.02}, "birefringence_at_long_wavelengths": 0.008, "birefringence_at_589_nm": 0.008, "abbe_number": 28, "onset_of_direct_absorption_at_1_per_μm_eV": 3.67, "onset_above_band_gap_eV": 0.32, "onset_of_direct_absorption_at_10_per_μm_eV": 4.49, "direct_absorption_at_589_nm_per_μm": 0, "efficiency_of_an_ideal_solar_cell_0.5_μm_thick_by_direct_absorption_percent": 0.9}, "structure": {"cell": {"a": 8.077, "b": 5.786, "c": 5.717}, "sites": [["Ba", "2a", 0, 0.2429, 0], ["Ca", "2a", 0, 0.702, 0.4816], ["Sn", "4b", 0.2489, 0.7552, 0.998], ["O", "2a", 0, 0.2803, 0.5459], ["O", "2a", 0, 0.7591, 0.9039], ["O", "4b", 0.2039, 0.9614, 0.2895], ["O", "4b", 0.2177, 0.4923, 0.2402]], "relaxed_in": "r²SCAN", "starting_structure": "a calculated one from the Open Quantum Materials Database"}, "ground_state": {"method": "r²SCAN", "program": "dft", "energy_above_hull_meV_per_atom": 46, "magnetic_order": "none"}, "notes_on_the_results": {"notes": ["Every transition is moved up by 0.91 eV, which makes the least direct gap 3.36 eV, as in HSE06. That is also its band gap, to within 0.02 eV.", "The transition across r²SCAN's least direct gap, at Γ, is weak: its Kane energy 2|p|²/m is 0.24 eV, as a mean over polarisations (0.00 along a, 0.00 along b and 0.72 along c). That is summed over the 2 transitions within about 0.03 eV of the lowest. The first transition at that point whose mean Kane energy is 1 eV or more lies 0.33 eV higher.", "Direct absorption that is under 1 per μm, but can still matter in a thick piece, begins at the least direct gap of 3.36 eV.", "The polarisations' onsets lie close together: their spread, from where one reaches 1 per μm to where all do, is 0.04 eV.", "Up to 10 eV, the mean ε₂, smoothed, has a peak of 4.8 at 9.1 eV."]}, "run_times": {"this_property": ["HSE06 single point with band energies (20 atoms, 32 k-points, bands at 1 k-point): 47 s on 16 vCPUs (AMD EPYC).", "r²SCAN single point with independent-particle optics, 2 runs (20 atoms, 72 k-points): 39 s (1 k-point for the optics, 49 empty bands) and 9.1 min (79 empty bands) on 4 vCPUs (AMD EPYC).", "Together these used 51 vCPU-minutes."]}}